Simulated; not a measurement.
{"formula": "Mg3Rh4Si", "space_group": "I4/mmm", "property": "optical response and colour of a metal", "method": {"name": "r²SCAN", "program": "dft", "known_error": "In our tests on 21 metals, its reflectance near 633 nm missed the measured one by 4 percentage points in the median, but by 19 to 28 in copper, TiN and AuAl₂, and in an earlier test by 38 in VN."}, "notes": ["The spectrum is that of independent particles, without local fields or spin–orbit coupling. The free electrons' damping isn't calculated, but taken as 0.1 eV. The transitions between bands are smeared by 0.1 eV, and their lifetimes, which would smooth peaks and dips, are left out.", "A reflectance is a flat surface's at normal incidence, and the colour is that of its mirror reflection in daylight. They and ε are means over polarisations. The film is free-standing and has that mean ε, and the sunlight is AM1.5G. The sphere is far smaller than the wavelength, and a value for a range is a mean over photon energy.", "The lowest plasmon is taken as the first energy at which ε₁ rises through zero with an ε₂ under 2, or under 5 if that zero is sharp. The strongest peak of energy loss can lie far higher. Over 8 eV ε₁ often grazes zero, so the plasmon can be many eV wide, and another zero could have counted. Its energy hasn't been tested against measurement."], "structure": {"cell": {"a": 4.26, "c": 12.252}, "sites": [["Mg", "2a", 0, 0, 0], ["Mg", "4e", 0, 0, 0.2489], ["Rh", "8g", 0, 0.5, 0.1169], ["Si", "2b", 0, 0, 0.5]], "relaxed_in": "r²SCAN", "starting_structure": "a calculated one from the Alexandria database"}, "values": {"unscreened_plasma_energy_of_free_electrons_eV": 5.86, "least_unscreened_plasma_energy_over_polarisations_eV": 5.62, "polarisation_of_plasmon_and_onset": "none, as they are those of the mean ε", "lowest_plasmon_eV": 18.06, "interband_onset_eV": null, "reflectance_percent": {"450 nm": 50, "550 nm": 54, "633 nm": 55, "650 nm": 55}, "permittivity_at_633_nm": {"ε1": -2.9, "ε2": 17}, "interband_ε2": {"0.5 eV": 25, "0.75 eV": 19, "1 eV": 18, "1.25 eV": 17, "1.5 eV": 17, "2 eV": 16, "3 eV": 10, "5 eV": 5.9}, "plasmonic_quality_−ε1/ε2_at_633_nm": 0.17, "colour_CIELAB": {"L*": 78, "a*": -2, "b*": 3, "C*": 3}, "sunlight_absorbed_by_an_opaque_piece_percent": 40, "daylight_through_a_10_nm_film_percent": 27, "width_of_hyperbolic_range_eV": 0.0, "absorption_of_a_small_sphere_in_water_um2_per_um3": {"400 to 700 nm": 20, "700 to 1350 nm": 7.1}, "mean_interband_ε2_from_800_to_2500_nm": 19}, "ground_state": {"method": "r²SCAN", "program": "dft", "energy_above_hull_meV_per_atom": 1, "magnetic_order": "none"}, "notes_on_the_results": {"notes": ["The free electrons' plasma energy is 5.86 eV (6.0 across c and 5.6 along c). The mean ε₁ first rises through zero at 4.31 eV, but with an ε₂ of 5.4 that is too damped to count as a plasmon. The lowest zero that is sharp, or has little loss, is the plasmon at 18.06 eV.", "Up to 8 eV, the mean ε₂ of the transitions between bands has a local peak of 6.9 at 5.2 eV. It is already over 1 at 0.3 eV, the lowest energy that is looked at, so no onset is given. A clear window, in which it stays under 1 just above the plasmon, is looked for only where the plasmon lies under 5 eV.", "At 633 nm, depending on the polarisation, it reflects 55% across c and 53% along c, a contrast of 2 points.", "Between 0.5 and 5 eV, a small sphere of it in water absorbs with its most prominent peak at 4.12 eV, where its cross-section for each volume is 61 μm² per μm³ and ε is −0.64 + 5.7i. The sphere's plasmon needs ε₁ near −3.5 and a small ε₂.", "From 5.93 eV to 6.17 eV, ε₁ is negative for one polarisation and positive for another, and that is the widest of several such stretches. But to count as hyperbolic it has to be larger in size than ε₂ in both, and no such range is 0.05 eV wide. Within that stretch it comes nearest at 6.08 eV, where ε is −0.15 + 5.4i across c and 0.17 + 5.6i along c."]}, "run_times": {"this_property": ["r²SCAN single point with independent-particle optics (8 atoms, 576 k-points, 55 empty bands, k·p interpolation between the k-points): 4.4 min on 4 vCPUs (AMD EPYC)."]}}